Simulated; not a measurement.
{"material": "amorphous SiO₂/largely crystalline HfO₂ with an oxide layer of 50% Ge and 50% Rb, at 3.6×10¹⁴ cations/cm²", "family": "thinner and thicker dipole layers between amorphous silica and largely crystalline hafnia", "design": {"dopant": "Rb", "codopant": "Ge", "share": 50, "cations": 4}, "added_cations_1e14_per_cm2": {"Ge": 1.81, "Rb": 1.81}, "method": "Learned potentials made this structure. NEP89 quenched the two films, and PET-MAD relaxed them, and then, with every mass set to 25 u, melted the middle of the stack at 5000 K, held it at 3200 K for 4.5 ps, cooled it to 1400 K in 9 ps and then to 100 K, and relaxed it. r²SCAN at 500 eV (PAW, Γ point, dipole correction) then relaxed it for up to 12 steps, towards 0.12 eV/Å. Atoms tagged 0 stayed where the potentials put them, and those tagged 2 moved as one body. The undoped stacks' and crystalline oxides' values were calculated beforehand in the DFT code, with the same PAW files. A threshold shift is the vacuum step of a blank, which is the same stack with a layer of HfO₂, less this stack's. The blank's layer has as many cations as this one. What HSE06 adds to the blank is taken from a blank with eight. No cell was tested for whether bonds still join the silica to the hafnia.", "check_against_measurements": "At this dose the method failed its check. With La, Al and Y, mean shifts from the blank were 0.165 V off, where predicting no shift gives 0.166, though the three came out in the measured order. From the stack with no layer, which wasn't the check's zero, they were 0.05 V off. The measured values were interpolated or scaled from other doses, and the other elements and quantities are unchecked at this one. No measured shift was compared for Ge. No measured shift was compared for Rb.", "limits": "There is no silicon channel, gate metal or fixed charge, and the layer was put at the interface by hand. The potentials have no explicit long-range electrostatics. PET-MAD's energies favour large dipoles more than r²SCAN's do, so it probably exaggerates differences between layers. The slab's free faces can set its gap. The melt's height is fixed by an assumed volume for each oxide, which the added thickness mostly repeats.", "note": "This is one small glass. Its step scatters from glass to glass by 0.6 to 1.2 V, depending on the layer, so only the mean of many is a prediction. A state's shares are as the DFT code divides it among the atoms, and another division would give other shares.", "zero_of_the_shifts": "The blank only adds HfO₂ to HfO₂, which should shift nothing, yet its vacuum step lies 0.21 ± 0.05 V from that of the stack with no layer, for an unknown cause. So the zero of these shifts is unsure by about that much, and those from the blank were mostly more negative than the measured ones.", "threshold_shift_of_all_cells_V": {"mean": -0.811, "standard_error": 0.086, "cells": 125, "mean_from_the_stack_with_no_layer": -0.596}, "r2SCAN": {"vacuum_step_hafnia_less_silica_eV": -0.982, "slab_gap_eV": 3.993, "highest_filled_state_shares": {"O": 0.94, "Si": 0.05, "Hf": 0.0, "Rb": 0.01, "Ge": 0.0}, "lowest_empty_state_shares": {"O": 0.55, "Si": 0.03, "Hf": 0.26, "Rb": 0.01, "Ge": 0.15}, "threshold_shift_V": -0.465, "largest_force_left_eV_per_angstrom": 0.049, "dopants": {"Ge": {"effective_coordination_number": 3.97, "oxygen_bond_angstrom": 1.751, "share_of_its_oxygens_on_Si": 0.29, "share_of_its_oxygens_on_Hf": 0.57}, "Rb": {"effective_coordination_number": 6.21, "oxygen_bond_angstrom": 2.867, "share_of_its_oxygens_on_Si": 0.75, "share_of_its_oxygens_on_Hf": 0.33}}, "Si_O_Si_bridges": 46, "oxygens_on_one_Si": 4, "O_O_bonds": 0}, "structure_from_the_learned_potentials": {"cell_angstrom": [10.5, 10.5, 28.0], "elements": "O Si O O O O Si O O O Si O O Si O O Si Si Si O O Si O O O Si Si O Si O O O Si O O Si Si O O Si O Si O Si O O O O Si Si O O Si O O Si O O Si O O O O O O O Si O O O Si O O O Hf O O O O O Hf O O Hf O O Hf O O O Hf O O O Hf O O O Hf O Hf O O O O O O O O O O O Hf O O Hf Hf Hf O O Hf O O Hf Hf Hf Hf Hf Hf Hf O O O Hf Hf Hf O O O O O O Hf O Rb O Ge O Rb O O Ge O", "tags": "010010001011001101110100101100110100100110001000000100100001011101101111112212221112112212212112212111222112122222112122222121222111111121111212111111111", "positions_angstrom": [[7.891, 5.193, 6.495], [9.349, 1.779, 10.562], [6.822, 0.282, 8.225], [1.609, 0.13, 8.176], [1.775, 2.128, 10.402], [0.536, 1.276, 6.054], [8.693, 3.921, 7.159], [8.406, 7.182, 8.196], [3.501, 9.418, 12.012], [0.491, 7.145, 8.089], [8.794, 4.63, 10.275], [7.829, 1.757, 10.033], [2.058, 3.404, 5.545], [9.74, 7.282, 9.135], [9.593, 6.09, 10.308], [7.045, 8.763, 10.011], [4.563, 2.6, 8.434], [2.443, 8.169, 11.67], [4.1, 4.059, 13.522], [7.263, 4.689, 10.81], [5.439, 8.671, 7.928], [9.979, 9.371, 11.294], [3.94, 5.146, 5.406], [1.858, 6.798, 5.816], [2.598, 4.844, 9.952], [4.308, 0.776, 6.105], [5.974, 5.566, 11.316], [0.975, 8.968, 11.71], [6.03, 9.64, 9.079], [7.02, 7.79, 6.022], [6.126, 9.264, 12.383], [5.17, 1.06, 12.515], [7.302, 1.797, 8.491], [9.835, 8.76, 9.784], [4.41, 7.724, 5.661], [0.564, 7.515, 6.492], [7.213, 8.382, 11.578], [9.622, 7.086, 5.864], [4.414, 2.258, 5.356], [2.844, 3.377, 10.688], [9.707, 0.497, 11.512], [1.221, 1.483, 8.978], [6.127, 2.892, 8.532], [3.434, 6.524, 6.142], [5.195, 4.936, 12.609], [3.928, 3.719, 7.479], [5.436, 10.142, 5.748], [4.317, 1.161, 7.697], [8.194, 6.815, 6.616], [3.628, 3.622, 5.89], [8.135, 2.38, 7.207], [2.52, 7.059, 12.758], [0.884, 2.815, 6.474], [3.536, 6.479, 7.752], [10.137, 1.412, 9.198], [1.424, 10.497, 6.554], [8.848, 4.271, 8.72], [2.868, 0.084, 5.817], [5.616, 8.594, 6.312], [9.562, 3.363, 11.057], [0.703, 9.109, 6.235], [6.735, 6.879, 11.896], [3.034, 3.559, 12.31], [5.024, 10.323, 10.14], [10.112, 3.799, 6.386], [4.138, 2.731, 9.973], [3.447, 6.202, 9.429], [1.507, 2.741, 7.991], [4.96, 5.928, 10.08], [8.735, 8.647, 12.094], [4.905, 10.156, 11.759], [2.806, 7.534, 10.145], [4.812, 3.706, 17.018], [4.954, 2.892, 14.288], [10.016, 0.604, 21.114], [8.268, 9.988, 20.827], [9.916, 0.872, 18.962], [6.516, 9.666, 22.639], [8.267, 7.264, 20.635], [8.263, 2.014, 20.628], [10.169, 4.934, 17.114], [8.934, 1.282, 16.549], [8.235, 6.014, 17.069], [4.765, 8.518, 22.216], [6.242, 0.236, 15.143], [4.588, 0.9, 17.136], [1.264, 8.52, 22.22], [1.264, 4.741, 20.83], [10.006, 8.627, 18.759], [4.765, 9.989, 20.825], [8.264, 3.265, 22.214], [7.529, 3.287, 16.73], [8.266, 4.739, 20.828], [3.354, 4.786, 14.773], [8.243, 7.565, 18.466], [3.016, 1.973, 22.583], [3.02, 7.224, 22.592], [8.266, 9.176, 16.978], [6.515, 5.853, 21.119], [2.954, 0.911, 19.048], [10.085, 10.12, 17.361], [1.36, 3.714, 16.91], [4.763, 4.741, 20.828], [6.512, 7.225, 22.587], [6.514, 1.973, 22.582], [4.88, 6.196, 16.946], [3.017, 3.423, 18.682], [4.761, 7.265, 20.632], [2.983, 8.662, 18.854], [4.763, 2.014, 20.628], [10.011, 1.972, 22.586], [1.264, 9.99, 20.827], [3.014, 0.604, 21.113], [1.262, 7.267, 20.637], [3.004, 6.104, 18.813], [8.205, 2.246, 18.5], [8.266, 8.517, 22.218], [3.082, 4.826, 16.991], [3.014, 9.666, 22.64], [1.261, 2.017, 20.63], [4.764, 3.265, 22.214], [10.017, 9.664, 22.643], [10.012, 7.222, 22.596], [1.262, 7.46, 18.472], [10.014, 5.855, 21.122], [1.272, 2.359, 18.467], [1.263, 3.268, 22.216], [6.517, 0.602, 21.112], [3.014, 5.856, 21.12], [6.276, 10.081, 17.067], [10.093, 6.112, 18.918], [6.661, 0.838, 18.717], [6.53, 3.444, 18.945], [6.434, 4.892, 17.463], [4.704, 7.507, 18.49], [4.731, 2.333, 18.528], [6.514, 4.414, 22.641], [6.485, 6.154, 19.03], [1.257, 8.952, 16.959], [9.892, 3.425, 18.471], [1.307, 0.921, 17.066], [10.014, 4.413, 22.644], [2.946, 10.134, 17.477], [3.013, 4.414, 22.643], [0.739, 5.211, 13.298], [6.447, 8.6, 18.587], [8.534, 2.634, 15.423], [7.661, 2.24, 13.957], [4.625, 7.495, 14.328], [9.659, 3.944, 15.318], [4.584, 8.912, 16.876], [5.999, 1.524, 14.008], [1.244, 6.204, 16.838]]}, "structure_after_r2SCAN": {"cell_angstrom": [10.5, 10.5, 28.0], "elements": "O Si O O O O Si O O O Si O O Si O O Si Si Si O O Si O O O Si Si O Si O O O Si O O Si Si O O Si O Si O Si O O O O Si Si O O Si O O Si O O Si O O O O O O O Si O O O Si O O O Hf O O O O O Hf O O Hf O O Hf O O O Hf O O O Hf O O O Hf O Hf O O O O O O O O O O O Hf O O Hf Hf Hf O O Hf O O Hf Hf Hf Hf Hf Hf Hf O O O Hf Hf Hf O O O O O O Hf O Rb O Ge O Rb O O Ge O", "tags": "010010001011001101110100101100110100100110001000000100100001011101101111112212221112112212212112212111222112122222112122222121222111111121111212111111111", "positions_angstrom": [[7.891, 5.193, 6.495], [9.336, 1.797, 10.558], [6.822, 0.282, 8.225], [1.609, 0.13, 8.176], [1.763, 2.126, 10.386], [0.536, 1.276, 6.054], [8.693, 3.921, 7.159], [8.406, 7.182, 8.196], [3.415, 9.423, 11.939], [0.491, 7.145, 8.089], [8.768, 4.652, 10.266], [7.817, 1.763, 10.034], [2.058, 3.404, 5.545], [9.74, 7.282, 9.135], [9.598, 6.096, 10.306], [7.048, 8.794, 10.01], [4.563, 2.6, 8.434], [2.385, 8.165, 11.581], [3.913, 4.191, 13.371], [7.239, 4.784, 10.788], [5.439, 8.671, 7.928], [9.932, 9.38, 11.29], [3.94, 5.146, 5.406], [1.858, 6.798, 5.816], [2.55, 4.879, 9.856], [4.308, 0.776, 6.105], [5.927, 5.641, 11.273], [0.911, 8.94, 11.718], [6.03, 9.64, 9.079], [7.02, 7.79, 6.022], [6.058, 9.41, 12.308], [4.908, 1.177, 12.264], [7.302, 1.797, 8.491], [9.801, 8.761, 9.785], [4.41, 7.724, 5.661], [0.564, 7.515, 6.492], [7.148, 8.462, 11.588], [9.622, 7.086, 5.864], [4.414, 2.258, 5.356], [2.784, 3.421, 10.6], [9.698, 0.509, 11.498], [1.221, 1.483, 8.978], [6.127, 2.892, 8.532], [3.434, 6.524, 6.142], [5.095, 5.004, 12.515], [3.928, 3.719, 7.479], [5.436, 10.142, 5.748], [4.317, 1.161, 7.697], [8.194, 6.815, 6.616], [3.628, 3.622, 5.89], [8.135, 2.38, 7.207], [2.523, 7.009, 12.604], [0.884, 2.815, 6.474], [3.536, 6.479, 7.752], [10.13, 1.431, 9.195], [1.424, 10.497, 6.554], [8.848, 4.271, 8.72], [2.868, 0.084, 5.817], [5.616, 8.594, 6.312], [9.526, 3.383, 11.053], [0.703, 9.109, 6.235], [6.638, 6.968, 11.902], [2.88, 3.652, 12.195], [4.928, 10.289, 10.04], [10.112, 3.799, 6.386], [4.108, 2.775, 9.952], [3.409, 6.238, 9.394], [1.507, 2.741, 7.991], [4.926, 6.0, 10.035], [8.672, 8.696, 12.106], [4.781, 10.203, 11.649], [2.736, 7.586, 10.046], [4.436, 3.922, 16.638], [4.71, 2.995, 14.124], [9.619, 0.829, 20.641], [7.871, 10.213, 20.354], [9.54, 1.086, 18.492], [6.119, 9.891, 22.166], [7.87, 7.489, 20.162], [7.867, 2.239, 20.154], [9.784, 5.165, 16.673], [8.589, 1.506, 16.111], [7.847, 6.224, 16.596], [4.368, 8.743, 21.743], [6.03, 0.378, 14.782], [4.218, 1.106, 16.663], [0.868, 8.745, 21.746], [0.868, 4.966, 20.356], [9.626, 8.853, 18.301], [4.368, 10.214, 20.351], [7.868, 3.49, 21.74], [7.119, 3.47, 16.248], [7.869, 4.964, 20.354], [3.092, 4.95, 14.523], [7.865, 7.774, 18.004], [2.62, 2.198, 22.11], [2.623, 7.449, 22.119], [7.879, 9.366, 16.539], [6.118, 6.078, 20.645], [2.561, 1.115, 18.563], [9.704, 10.324, 16.889], [0.966, 3.929, 16.471], [4.366, 4.966, 20.355], [6.115, 7.45, 22.114], [6.118, 2.198, 22.108], [4.504, 6.397, 16.543], [2.619, 3.614, 18.245], [4.365, 7.49, 20.159], [2.586, 8.885, 18.376], [4.366, 2.239, 20.154], [9.615, 2.197, 22.113], [0.868, 10.214, 20.353], [2.618, 0.829, 20.639], [0.865, 7.492, 20.164], [2.608, 6.329, 18.383], [7.828, 2.462, 18.042], [7.87, 8.742, 21.745], [2.697, 5.026, 16.634], [2.617, 9.891, 22.166], [0.865, 2.242, 20.156], [4.367, 3.49, 21.74], [9.62, 9.889, 22.17], [9.616, 7.447, 22.122], [0.87, 7.695, 18.004], [9.618, 6.08, 20.648], [0.871, 2.555, 17.995], [0.867, 3.492, 21.742], [6.12, 0.827, 20.638], [2.617, 6.08, 20.647], [5.901, 10.275, 16.686], [9.686, 6.345, 18.45], [6.261, 1.064, 18.284], [6.176, 3.661, 18.501], [6.063, 5.093, 17.029], [4.318, 7.728, 18.043], [4.354, 2.525, 18.07], [6.118, 4.638, 22.168], [6.118, 6.376, 18.57], [0.867, 9.16, 16.485], [9.487, 3.649, 18.01], [0.921, 1.134, 16.584], [9.618, 4.638, 22.17], [2.561, 10.346, 16.989], [2.616, 4.638, 22.17], [0.578, 5.342, 13.081], [6.065, 8.813, 18.174], [8.207, 2.853, 14.996], [7.398, 2.396, 13.508], [4.611, 7.599, 14.096], [9.285, 4.189, 14.876], [4.215, 9.115, 16.433], [5.764, 1.687, 13.706], [0.854, 6.422, 16.389]]}, "run_times": ["melt and quench of 2 cells with the learned potential PET-MAD, 64 runs (153 atoms): 1,929 to 5,661 s each on 4 vCPUs (AMD EPYC, Intel Xeon).", "r²SCAN relaxation, 128 runs (153 atoms): 96 to 841 s each on 16 vCPUs (AMD EPYC, Intel Xeon).", "HSE06 single point, 4 runs (153 atoms): 446 to 728 s each on 16 vCPUs (AMD EPYC, Intel Xeon)."]}